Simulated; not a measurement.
{"material": "A free film of non-polar orthorhombic (Pbcn) ZrO2 with (111) faces, 5 layers of cations thick, at its crystal's own lattice, bare", "series": ["A free film of ZrO2 with faces that come from the fluorite cube's {111}, 5 layers of cations thick, at its crystal's own lattice, bare. What changes is the phase and its face.", "A free film of ZrO2, about 1.5 nm thick, at its crystal's own lattice, bare. What changes is the phase and its face.", "A free film of a compound in the phase non-polar orthorhombic (Pbcn) with (111) faces, 5 layers of cations thick, at its crystal's own lattice, bare. What changes is the compound.", "A free film of non-polar orthorhombic (Pbcn) ZrO2 with (111) faces, at its crystal's own lattice, bare. What changes is the thickness.", "A free film of non-polar orthorhombic (Pbcn) ZrO2 with (111) faces, 5 layers of cations thick, bare. What changes is the strain.", "A free film of non-polar orthorhombic (Pbcn) ZrO2 with (111) faces, 5 layers of cations thick, at its crystal's own lattice, with both faces ended alike. What changes is the ending."], "method": "Plane-wave PAW DFT in VASP 6.6.1, with static nuclei and a 600 eV cutoff, on a neutral periodic film of Zr20O40 with 14 Å of vacuum and a dipole correction. It was cut from the crystal's r²SCAN+rVV10 structure (indexed on a cell of 5.029, 5.615 and 5.183 Å at 90.0°, 90.0° and 90.0°), with a face of 7.222 × 7.538 Å at 117.7°. Energies are on a 1×2 k-mesh that is shifted off Γ. Levels are on a 2×2 one with Γ, which can miss a band's edge, and so are HSE06's energies, as differences from r²SCAN+rVV10's. One-shot HSE06 is HSE06's energy and levels on r²SCAN+rVV10's orbitals, without self-consistency. There is no vibrational energy, substrate or electrode. The learned potential PET-MAD, with an electrostatic term of ours, relaxed 272 arrangements of a face on 1 cut between the layers of cations, with the inside held, and then 32 whole films. It also relaxed 20 starts made from the forms that like films take at another thickness or strain, in a smaller cell or in a like compound. With steps from PET-MAD, r²SCAN+rVV10 relaxed 6 structures, and this is the lowest that keeps the phase. The others ended -1.74, -1.74, -1.74, -1.74 and -1.74 eV from it. No larger cell was searched, and no other phase unless this film or a like one fell into it. Every atom was free, with no symmetry. The other functionals' values are single points on that structure and on its crystal's. By our own marks, a film keeps its phase if at most a twentieth of its middle layers' bonds break, as few are new, and as vectors they lie within 0.35 Å of the crystal's on average. A bond that moves by over 1.2 Å counts as broken.", "known_errors": ["r²SCAN+rVV10's bare surface energies, as means over Wulff shapes, against 17 measured on oxides, nearly all by calorimetry on powders: 28% off on average (our mark is 25%), and 7 are too large in size; the changes between them are 79% off (mark 50%), and 37 of 49 go the right way. This missed our marks. The measurements disagree too: monoclinic ZrO2 has 3.45 J/m² by its heat of solution (Radha et al., 2009), and 1.93 by that of adsorbing water (Drazin and Castro, 2015).", "r²SCAN+rVV10's shifts of the outer atoms, against 18 from diffraction on TiO2, Al2O3, MgO and ZnO: 64% off on average (our mark is 40%), and 12 are too large in size; 16 of 18 have the right sign. This missed our marks.", "The crystals' ionisation energies in HSE06, one-shot or self-consistent, against 9 from photoemission on oxides and GaN: 7% off on average (our mark is 10%), and 3 are too large in size; the changes between them are 71% off (mark 50%), and 24 of 27 go the right way. This missed our marks.", "A search with twice the effort, from another seed, found a lower form, by over 0.02 J/m², in 0 of 40 bare films that keep their phase. The largest gain was 0.00 J/m², or 0% of their mean surface energy.", "The records give the forms so found, but a film with no such start may have missed as much.", "In PBEsol, Quantum ESPRESSO's energies for each area differ from VASP's by 1.1% on average, in 82 of our bare films.", "On average over the 319 of our bare ZrO2 films that had both, one-shot HSE06 differs from self-consistent HSE06 by 0.2% in the energy for each area, +0.05 eV (+0.6%) in the ionisation energy and +0.12 eV (+2.4%) in the gap."], "doubts": ["Some of these results are doubtful; see the notes after them."], "thickness_at_the_crystal's_density_nm": 1.52, "r²SCAN+rVV10_phase": "Of the 42 bonds that its middle has as cut, it has broken 0, and it has made 0 new. As vectors they lie 0.05 Å from the crystal's. The coordination there is 5.8. So it keeps its phase. It is only metastable, as another film that was found lies 1.74 eV a cell (87 meV per cation) lower in r²SCAN+rVV10, at the same lattice. Of the 42 bonds that that one's middle has as cut, it has broken 0, and it has made 6 new. As vectors they lie 0.56 Å from the crystal's. The coordination there is 6.7. So it has left its phase, as it was cut. Of the compound's crystals that we calculated, each turned and strained to fit, the nearest to its middle is monoclinic (P2₁/c), with the atoms a root-mean-square 0.05 Å off, and the next is polar orthorhombic (Pca2₁), at 0.42 Å.", "energies": {"about": "The film's energy over that of its crystal, for the area of its two faces, so it's their mean.", "surface_energy_J_per_m2": {"r²SCAN+rVV10": 1.534, "r²SCAN": 1.323, "PBEsol": 1.241, "LDA": 1.454, "one-shot HSE06": 1.22, "spread_as_percent_of_the_main_value": 20}, "the_compound's_usual_phase": "monoclinic (P2₁/c)", "the_film's_energy_over_that_phase's_crystal_meV_per_cation": {"r²SCAN+rVV10": 604.1, "r²SCAN": 523.9, "PBEsol": 532.8, "LDA": 635.5, "one-shot HSE06": 475.5}, "its_own_crystal's_part_of_that_meV_per_cation": {"r²SCAN+rVV10": 142.5, "r²SCAN": 125.9, "PBEsol": 159.5, "LDA": 198.1, "one-shot HSE06": 108.6}}, "r²SCAN+rVV10_stress": {"about": "The film's stress beyond its crystal's, as the mean of its two faces. It's positive where a face would shrink, and x is along the cell's first axis.", "surface_stress_N_per_m": {"xx": 2.13, "yy": 1.67, "xy": -0.34}}, "levels_eV": {"the_top's_vacuum_over_the_bottom's": {"r²SCAN+rVV10": 0.01, "r²SCAN": 0.01, "PBEsol": 0.0, "LDA": 0.0}, "about_the_edges": "Against the vacuum beside each face. The film's own edges are its last filled and first empty levels, wherever in the film they lie. The crystal's edges are those of the bulk, placed by the mean potential at the middle layers' cations, so they leave out surface states and confinement.", "the_film's_own_edges": {"r²SCAN+rVV10": {"top": {"ionisation_energy": 7.06, "electron_affinity": 2.59}, "bottom": {"ionisation_energy": 7.05, "electron_affinity": 2.59}, "gap": 4.47}, "one-shot HSE06": {"top": {"ionisation_energy": 7.8, "electron_affinity": 2.12}, "bottom": {"ionisation_energy": 7.8, "electron_affinity": 2.11}, "gap": 5.68}}, "the_crystal's_edges": {"r²SCAN+rVV10": {"top": {"ionisation_energy": 7.53, "electron_affinity": 2.45}, "bottom": {"ionisation_energy": 7.53, "electron_affinity": 2.44}, "gap": 5.08}, "one-shot HSE06": {"top": {"ionisation_energy": 8.28, "electron_affinity": 1.94}, "bottom": {"ionisation_energy": 8.28, "electron_affinity": 1.94}, "gap": 6.34}}}, "r²SCAN+rVV10_structure": {"about": "Coordinations are Hoppe's effective ones, with their weighted bond lengths. An anion's charge is Bader's, with its hydrogens'. A face's anions are those down to 1.2 Å under its outer layer of cations.", "space_group_within_0.05_A": "P-1", "its_cut_leaves_two_like_faces": true, "the_crystal": {"coordination": 5.7, "bond_A": 2.096, "bader_charge_e": 2.69, "anions": ["8 O on 3 cations at 2.11 Å, -1.35 e"]}, "layers_of_cations_from_the_top": {"coordination": [4.9, 5.8, 5.8, 5.8, 4.9], "bond_A": [2.066, 2.096, 2.095, 2.096, 2.066], "bader_charge_e": [2.64, 2.69, 2.69, 2.69, 2.64]}, "spacings_between_them_A": [3.045, 3.05, 3.05, 3.045], "their_changes_from_the_crystal's_percent": [0.3, 0.5, 0.5, 0.3], "each_face's_anions_and_any_foreign_ones_inside": {"top": ["3 O on 2 cations at 2.00 Å, -1.27 e", "4 O on 3 cations at 2.14 Å, -1.36 e"], "bottom": ["3 O on 2 cations at 2.00 Å, -1.27 e", "4 O on 3 cations at 2.14 Å, -1.36 e"]}, "cell_A": [[7.222, 0.0, 0.0], [-3.502, 6.675, 0.0], [0.0, 0.0, 28.4]], "fractional_positions": {"O": "0.4778 0.0015 0.7541; 0.0863 0.0239 0.7457; 0.9372 0.3494 0.7431; 0.5016 0.4101 0.7281; 0.3200 0.6315 0.7109; 0.8924 0.6802 0.6895; 0.7498 0.0111 0.6832; 0.3523 0.0445 0.6703; 0.1408 0.2905 0.6488; 0.7446 0.3180 0.6409; 0.5831 0.6439 0.6351; 0.1611 0.6948 0.6138; 0.9797 0.9241 0.6006; 0.5534 0.9742 0.5810; 0.4044 0.3050 0.5748; 0.0037 0.3262 0.5657; 0.7950 0.5832 0.5429; 0.3979 0.6078 0.5316; 0.2460 0.9358 0.5257; 0.8180 0.9847 0.5068; 0.6423 0.2153 0.4935; 0.2144 0.2642 0.4746; 0.0625 0.5922 0.4685; 0.6654 0.6169 0.4573; 0.4567 0.8740 0.4345; 0.0562 0.8952 0.4254; 0.9069 0.2257 0.4193; 0.4807 0.2759 0.3996; 0.2991 0.5052 0.3865; 0.8773 0.5563 0.3651; 0.7160 0.8821 0.3593; 0.3199 0.9095 0.3513; 0.1083 0.1558 0.3299; 0.7116 0.1892 0.3169; 0.5679 0.5201 0.3107; 0.1400 0.5681 0.2892; 0.9589 0.7900 0.2721; 0.5232 0.8505 0.2571; 0.3752 0.1764 0.2546; 0.9834 0.1974 0.2459", "Zr": "0.2032 0.8463 0.7203; 0.1669 0.2975 0.7196; 0.6547 0.2345 0.7143; 0.6315 0.7192 0.7045; 0.8435 0.5960 0.6155; 0.8351 0.0981 0.6147; 0.2996 0.0222 0.5999; 0.2970 0.5171 0.5999; 0.4983 0.8906 0.5059; 0.5032 0.3918 0.5055; 0.9572 0.8083 0.4947; 0.9621 0.3094 0.4943; 0.1634 0.6832 0.4003; 0.1609 0.1779 0.4003; 0.6256 0.1020 0.3855; 0.6166 0.6040 0.3848; 0.8285 0.4809 0.2957; 0.8059 0.9653 0.2859; 0.2935 0.9024 0.2805; 0.2573 0.3536 0.2798"}}, "notes_on_the_results": {"doubts": ["ZrO2's free Pbcn crystal isn't quite a minimum in r²SCAN+rVV10. ", "Any faces with which it leaves its phase are passed over, so its faces needn't be those that it has at other thicknesses.", "No barrier towards the lower film was calculated, so this one may only rest on a shoulder on the way there."]}, "run_times": ["a crystal's r²SCAN+rVV10 relaxation in VASP, with steps from PET-MAD, 10 runs (12 to 24 atoms): 274 to 1,537 s each on 16 vCPUs (AMD EPYC, Intel Xeon).", "a search of the faces with the learned potential PET-MAD, 2 runs (60 atoms): 202 to 234 s each on 16 vCPUs (AMD EPYC, Intel Xeon).", "a film's r²SCAN+rVV10 relaxation in VASP, with steps from PET-MAD, 10 runs (60 atoms): 503 to 2,197 s each on 16 vCPUs (AMD EPYC, Intel Xeon).", "relaxations with the learned potential PET-MAD, 2 runs (60 atoms): 117 to 137 s each on 8 vCPUs (AMD EPYC).", "a film's single points in VASP, in r²SCAN+rVV10, r²SCAN, PBEsol and the LDA, with Bader's charges by critic2 (60 atoms): 1,329 s on 16 vCPUs (AMD EPYC).", "a film's one-shot HSE06 single point in VASP, after one in r²SCAN+rVV10 (60 atoms): 1,623 s on 16 vCPUs (AMD EPYC).", "a crystal's single points in VASP, in r²SCAN+rVV10, r²SCAN, PBEsol and the LDA, with Bader's charges by critic2 (12 atoms): 238 s on 8 vCPUs (AMD EPYC).", "a crystal's one-shot HSE06 single point in VASP, after one in r²SCAN+rVV10, 3 runs (12 atoms): 197 to 278 s each on 8 vCPUs (AMD EPYC).", "a crystal's single points in VASP, in r²SCAN+rVV10, r²SCAN, PBEsol and the LDA, with Bader's charges by critic2, 2 runs (12 atoms): 179 to 256 s each on 16 vCPUs (AMD EPYC).", "a crystal's r²SCAN+rVV10 relaxation in VASP, with steps from PET-MAD, 2 runs (12 atoms): 330 to 446 s each on 8 vCPUs (Intel Xeon)."]}